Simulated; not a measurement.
{"formula": "Ca2Ag5Zn5", "space_group": "Pmmm", "property": "Bader charges", "method": {"name": "r²SCAN, with Bader's analysis of the density", "program": "our DFT code", "known_error": "In our tests on over 100 crystals, our DFT code's and VASP's mean charges of an element differed by 0.01 e in the median, and by about 0.3 e at most, in perchlorates, where our DFT code's match a calculation with all the electrons."}, "notes": ["Sites are numbered by element in the order of the structure's list, and are given only where an element's atoms differ by 0.05 e or more.", "A Bader charge is not an oxidation state: in a salt it's usually smaller, and in an alloy it also counts how the atoms share the space.", "Our own script averages the atoms' charges, and gives any maximum of the density on a bond between two like atoms of a non-metal or metalloid to those atoms.", "Electrons between the atoms, as in an electride, count as an atom's unless the density has a maximum there."], "values": {"mean_charges_e": {"Ca": 1.42, "Ag": -0.52, "Zn": -0.05}, "charges_of_unlike_sites_e": {"Ag1": -0.46, "Ag2": -0.5, "Ag3": -0.57, "Zn1": -0.1, "Zn2": -0.04}, "mean_basin_volumes_Å3": {"Ca": 14.6, "Ag": 21.5, "Zn": 17.8}}, "structure": {"cell": {"a": 4.479, "b": 5.307, "c": 9.482}, "sites": [["Ca", "1a", 0, 0, 0], ["Ca", "1g", 0, 0.5, 0.5], ["Ag", "1d", 0.5, 0, 0.5], ["Ag", "2q", 0, 0, 0.3207], ["Ag", "2r", 0, 0.5, 0.1666], ["Zn", "1f", 0.5, 0.5, 0], ["Zn", "4v", 0.5, 0.2502, 0.2457]], "relaxed_in": "r²SCAN", "starting_structure": "a calculated one from the Alexandria database"}, "ground_state": {"method": "r²SCAN", "program": "our DFT code", "energy_above_hull_meV_per_atom": 1, "magnetic_order": "none"}, "run_times": {"this_property": ["Our DFT code, r²SCAN single point with Bader charges (12 atoms, 392 k-points): 59 s on 4 vCPUs (AMD EPYC)."]}}